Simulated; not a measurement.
{"formula": "CsMoO2(NO3)3", "space_group": "C2", "property": "piezoelectric response", "method": {"name": "r²SCAN, from the Berry phases and stresses of strained cells, the Born charges and the vibrations at Γ, at 0 K", "program": "dft", "known_error": "In our tests of r²SCAN on three crystals like wurtzite, d₃₃ was 2 to 20% from the measured one, and a soft crystal's coefficients, or those whose electrons' and atoms' parts largely cancel, can be much further off."}, "notes": ["The coefficients are the independent ones of one domain, in Voigt's notation, with x along a and y in the plane of a and b. e is for a held strain, and d for a free crystal. Both change sign in the inverted crystal.", "The remaining notes are on the crystal's structure and ground state.", "In a wide-gap oxide of Ti, V, Nb, Ta, Mo or W, the gap in r²SCAN is typically 0 to 15% below the measured edge of absorption, by our tests."], "caution": "Some of these results are doubtful; see the notes after them.", "values": {"largest_longitudinal_e_C_per_m2": 0.07, "largest_longitudinal_d_pC_per_N": null, "largest_shear_d_pC_per_N": null, "size_of_hydrostatic_d_pC_per_N": null, "largest_longitudinal_g_mV_m_per_N": null, "largest_thickness_coupling_k2_percent": null, "largest_shear_thickness_coupling_k2_percent": 0.1, "largest_clamped_film_e31f_C_per_m2": 0.07, "largest_harvesting_figure_GPa": 0.13, "e_C_per_m2": {"e14": 0.02, "e16": 0.02, "e21": 0.1, "e22": 0.07, "e23": 0.07, "e25": -0.01, "e34": -0.01, "e36": -0.02}, "d_pC_per_N": null, "elastic_constants_GPa": {"C11": 19.7, "C12": 6.8, "C13": 5.8, "C22": 16.0, "C23": 10.7, "C33": 23.9, "C44": 4.3, "C55": 5.8, "C66": 7.3, "C15": -3.1, "C25": 0.1, "C35": -1.3, "C46": -0.1}}, "structure": {"cell": {"a": 13.052, "b": 8.397, "c": 10.012, "beta": 114.56}, "sites": [["Cs", "2a", 0, 0, 0], ["Cs", "2b", 0, 0.3918, 0.5], ["Mo", "4c", 0.1951, 0.8877, 0.7113], ["N", "4c", 0.1243, 0.5866, 0.2161], ["N", "4c", 0.1535, 0.0261, 0.4169], ["N", "4c", 0.1765, 0.3521, 0.958], ["O", "4c", 0.0386, 0.6616, 0.1844], ["O", "4c", 0.0938, 0.2954, 0.8605], ["O", "4c", 0.0919, 0.9415, 0.7615], ["O", "4c", 0.115, 0.1327, 0.3281], ["O", "4c", 0.1363, 0.0444, 0.5402], ["O", "4c", 0.1458, 0.4621, 0.2998], ["O", "4c", 0.1543, 0.7141, 0.6192], ["O", "4c", 0.1939, 0.2998, 0.0955], ["O", "4c", 0.1997, 0.6189, 0.1718], ["O", "4c", 0.2029, 0.9084, 0.4047], ["O", "4c", 0.2422, 0.4457, 0.9457]], "relaxed_in": "r²SCAN", "starting_structure": "a calculated one from the Materials Project"}, "ground_state": {"method": "r²SCAN", "program": "dft", "energy_above_hull_meV_per_atom": 0, "magnetic_order": "none"}, "notes_on_the_results": {"notes": ["Strain coefficients, for a free crystal, as calculated but too unsure to count: d₁₄ = 4.1, d₁₆ = 2.6, d₂₁ = 4.5, d₂₂ = 1.3, d₂₃ = 1.4, d₂₅ = 1.4, d₃₄ = −2.1 and d₃₆ = −3.2 pC/N.", "The longitudinal e is largest in size along (x, y, z) = (−0.60, 0.79, 0.09), at +0.07 C/m². Of that, −0.09 comes from the electrons with the atoms held, and +0.16 from the atoms' shifts.", "The coupling k² of a plate's longitudinal thickness vibration is too unsure to count as a result, since a strain or a vibration is so soft that a small error in its stiffness would change it by more than a quarter. A shear thickness vibration's k² is up to 0.1%, with the normal along (x, y, z) = (−0.44, 0.69, 0.58). Its motion is along (x, y, z) = (0.84, 0.20, 0.50), with an e of 0.02 C/m² in size and a stiffness at zero field of 7.4 GPa. The static permittivity along that normal is 5.4.", "In a film that its substrate holds in the plane, the transverse coefficient e₃₁,f, which is the charge on its faces for a stretch in the plane, is up to 0.07 C/m² in size, with the film's normal along b. With that normal, e₃₁,f is +0.07 C/m² for a stretch along (x, y, z) = (0.99, 0.00, −0.16), against +0.03 for one across that. Of the +0.07, −0.13 comes from the electrons with the atoms held, and +0.20 from the atoms' shifts, to which the vibration at 974 cm⁻¹ (81% O and 17% Mo, by kinetic energy) gives +0.12. The harvesting figure e₃₁,f²/ε is up to 0.13 GPa, with the normal along b, where the film's relative permittivity is 4.8.", "The strain coefficients d are too unsure to count one by one, since together they would change by more than a quarter with C₁₁, C₂₂, … C₆₆ each 1 GPa stiffer and the vibrations stiffer by their likely error. Most of that change comes from the vibrations, the lowest of which is at 32 cm⁻¹. So stiffened, the largest longitudinal d would be 1.8 pC/N, a plate's largest voltage coefficient g would be 44.5 mV m/N and the largest shear coefficient would be 3.4 pC/N. The hydrostatic coefficient is too unsure to count as a result, since a small error in the forces would change it by more than a quarter. The least principal strain coefficient for a field along the polar axis is too unsure to count as a result, since a small error in the forces would change it by more than a quarter.", "Those oversensitive figures came out as follows: the longitudinal k² 0.7%, the largest longitudinal d 3.1 pC/N, a plate's largest g 72.6 mV m/N, the largest shear coefficient 6.0 pC/N, the hydrostatic coefficient 7.1 pC/N and the least principal strain coefficient 1.2 pC/N."]}, "run_times": {"this_property": ["r²SCAN DFPT Γ-point phonons, permittivity and Born charges with their ground state (32 atoms, 18 k-points, further k-points of its own for the field's response): 66 s on 16 vCPUs (AMD EPYC).", "r²SCAN single point with Berry-phase polarisation, 9 runs (32 atoms, 48 k-points): 10 to 35 s each on 16 vCPUs, summing to 2.4 min.", "Together these used 56 vCPU-minutes."]}}